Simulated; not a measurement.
{"formula": "BaAg2GaF8", "space_group": "P-1", "property": "lattice thermal conductivity", "of": {"temperature_K": 300}, "method": {"name": "the phonons' Boltzmann equation by relaxation times, with three-phonon and isotope scattering but none by spins, and wave-like tunnelling between branches, on forces from r²SCAN", "program": "The DFT code and phono3py 4.13, with our own scripts for the force constants", "known_error": "In our tests near 300 K, some in PBEsol, crystals that were too anharmonic for this method or had imaginary modes came out at 0.3 to 4 times the measured value."}, "notes": ["The crystal is taken as perfectly ordered, and any mixing of its elements on one kind of site, as in a solid solution, would usually lower the conductivity, and greatly if their masses differ widely.", "The forces are those of the antiferromagnetic state that was calculated, at 0 K. Heat that the spins carry is left out, and so is their scattering of phonons. That scattering would lower the lattice's part, above all where the spins are disordered. In our test at 300 K, MnF₂, MnO and MnTe, and NiO and Fe₂O₃ with a U, came out at 0.7 to 1.4 times their measured conductivities, but Cr₂O₃ at 3.4 times.", "An element's sites are numbered in the order in which the structure lists them.", "Wavevectors q are in the reciprocal axes of the conventional cell.", "The remaining notes are on the crystal's structure and ground state.", "r²SCAN can choose the wrong magnetic order, or give one to a crystal that really has none."], "caution": "Some of these results are doubtful; see the notes after them.", "values": {"conductivity_W_per_m_K": null}, "structure": {"cell": {"a": 4.735, "b": 5.32, "c": 7.274, "alpha": 99.31, "beta": 94.76, "gamma": 90.19}, "sites": [["Ag", "2i", 0.4461, 0.4751, 0.7384], ["Ba", "1a", 0, 0, 0], ["Ga", "1b", 0, 0, 0.5], ["F", "2i", 0.1003, 0.7563, 0.292], ["F", "2i", 0.1949, 0.8284, 0.6783], ["F", "2i", 0.3125, 0.2162, 0.4824], ["F", "2i", 0.4765, 0.2619, -0.0019]], "relaxed_in": "r²SCAN", "starting_structure": "a calculated one from the Alexandria database"}, "ground_state": {"method": "r²SCAN", "program": "dft", "energy_above_hull_meV_per_atom": 77, "magnetic_order": "antiferromagnetic", "kind_of_order_is_decided_in_this_method": false}, "notes_on_the_results": {"notes": ["The conductivity isn't settled, since the fitted force constants give imaginary phonons, among them one of 6i cm⁻¹ at q = (2/11, 1/9, 1/7) (in the Brillouin zone of P-1), with 31% of its kinetic energy on F (12% on F3), 30% on Ag and 29% on Ba, which may be the fit's error or a real instability.", "With the imaginary modes simply left out, phono3py gives 0.86 W/(m K) at 300 K, as a mean over directions, with principal values from 0.78 to 0.93. That is by relaxation times and tunnelling, and without four-phonon scattering. It may be far off, and counts as no value. In our test in DFT, five real crystals with modes of up to 110i cm⁻¹ came out at 0.3 to 1.9 times their measured conductivities.", "Its harmonic spectrum, by frozen waves, leaves it unsettled whether any mode is imaginary.", "The remaining notes are on the crystal's structure and ground state.", "Started from a learned potential's guess instead, DFT relaxes the crystal into another form, with space group P-1 and 13.76 Å³ per atom, which is 10 meV per atom lower, and which the energy above the hull doesn't count.", "The magnetic order is undecided, since the lowest states are too close to rank with confidence.", "The gap depends on the order: in r²SCAN and on the same k-points, another state, with a net moment of 1.0 μB per formula unit, has a gap that is 0.13 eV narrower.", "Without a U, the gap in r²SCAN of a compound with moments on an open d shell can be several times too narrow."]}, "run_times": {"this_property": ["Drawing of randomly displaced supercells: 2 s on 4 vCPUs (AMD EPYC).", "r²SCAN single point, 74 runs (spin-polarised): from 55 s (72 atoms, 18 k-points) to 19 min (120 atoms, 40 k-points) on 16 vCPUs, summing to 5.1 h.", "PBEsol+U single point, 4 runs (24 atoms, spin-polarised): from 5 s (30 k-points) to 23 s (128 k-points) on 16 vCPUs, summing to 51 s.", "PBEsol+U single point, 2 runs (24 atoms, 16 k-points, spin-polarised, light settings): 18 to 22 s each on 4 vCPUs (Intel Xeon).", "PBEsol+U search for the lowest filling of the orbitals, 2 runs (24 atoms, 8 k-points, spin-polarised, light settings): 16 to 35 s each on 4 vCPUs (Intel Xeon).", "PBEsol+U relaxation (24 atoms, 63 k-points, spin-polarised, 8 steps): 55 s on 16 vCPUs (Intel Xeon).", "PBEsol+U single point with band energies, 3 runs (24 atoms, 112 k-points, spin-polarised): from 41 s (bands at 30 k-points) to 80 s (bands at 215 k-points) on 16 vCPUs (Intel Xeon), summing to 2.9 min.", "phono3py, harmonic phonons, after a fit of force constants to given forces (12 atoms, 693 q-points): 3.7 min on 16 vCPUs (AMD EPYC).", "phono3py, phonon Boltzmann transport by relaxation times with three-phonon scattering, after a fit of force constants to given forces (12 atoms, 693 q-points): 8.7 min on 16 vCPUs (AMD EPYC).", "Together these used 86 vCPU-hours."]}}